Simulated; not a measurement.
{"material": "amorphous Si₆₆H₂₄O₁₀ at 2.247 g/cm³", "family": "covalent amorphous films", "design": {"base": "Si", "second": "O", "second_percent": 10, "third": "H", "third_percent": 24, "fourth": null, "fourth_percent": 0, "packing": 100}, "nominal_atomic_percent": {"H": 24.0, "O": 10.0, "Si": 66.0}, "method": "One cell of this glass, which learned potentials quenched from the melt and DFT then relaxed. One cell's values scatter about the glass's. Springs hindered gas molecules from forming while it was hot, and O from bonding to C or H. The density is an input. So fast a quench leaves far more dangling bonds than a real film has, and the composition may really crystallise or unmix. VASP then calculated the cells in r²SCAN+rVV10 at one k-point, without spin. A cell counts as relaxed if no force is over 0.15 eV/Å. A learned potential proposes how the ions follow a strain or a field, and directions in which it slides are pinned. That can leave one cell's modulus a fifth too high. The moduli are Voigt's averages, an upper bound. Neighbours are counted within 0.4 Å of the sum of their covalent radii but not across four-membered rings, and their means are over the atoms other than hydrogen. The mean bond length averages each kind of bond's median, and leaves out bonds to hydrogen. The formation energy is from the elements' crystals and molecules, whose runs had their own cutoff and k-meshes, with no correction. The electrons' responses are plain r²SCAN's. The spectrum is of independent electrons on a finer mesh, with the empty bands raised by HSE06's shift. The index is at 633 nm, from ε∞ in a finite field, with that spectrum's dispersion. A defect's absorption can pull a cell's index below √ε∞.", "check_against_measurements": {"summary": "Against measurements on deposited films, at their measured densities, this method's mean error, and its root-mean-square error in a change, were: Young's modulus 15% high and 31% (9 cases, and 4 with no value); index 31% high and 76% (10 cases, and 7 with no value); dielectric constant κ 4% low and 23% (13 cases, and 1 with no value). Over amorphous materials of all sorts, they were 1% high and 2% for 50 bond lengths, and 1% high and 13% for 53 coordination numbers. The index did no better than predicting no change. No formation energy or thermal conductivity was compared.", "properties": {"Young's modulus": {"bar": "missed, with an error in a change of 31%, against a bar of 22% and 143% for predicting no change", "least_change_taken_as_resolved": "37%"}, "dielectric constant κ": {"bar": "missed, with an error in a change of 23%, against a bar of 15% and 40% for predicting no change", "least_change_taken_as_resolved": "27%"}, "mean bond length": {"bar": "missed, with an error in a change of 2.7% among films, against a bar of 2% and 22% for predicting no change", "least_change_taken_as_resolved": "4%"}, "mean coordination number": {"bar": "missed, with an error in a change of 13% (15% among films), against a bar of 10% and 69% for predicting no change", "least_change_taken_as_resolved": "17%"}}, "failed": {"refractive index": "an error in a change of 76%, against a bar of 3.5% and 18% for predicting no change"}}, "atoms_in_the_cell": {"H": 28, "O": 12, "Si": 78}, "density_g_per_cm3": 2.247, "youngs_modulus_gpa": 86.67, "mean_coordination": 3.722, "mean_bond_length_angstrom": 2.216, "formation_energy_ev_per_atom": -0.232, "pressure_gpa": 4.151, "bulk_modulus_gpa": 63.675, "shear_modulus_gpa": 34.038, "hse06_gap_between_levels_at_gamma_ev": 0.93, "failures": ["It gave no response to a field. The electrons didn't reach self-consistency."], "structure_from_the_learned_potential": {"cubic_cell_side_angstrom": 12.123, "positions_angstrom": {"H": [[9.2, 11.062, 2.659], [5.93, 7.004, 5.979], [3.299, 2.253, 3.246], [4.392, 8.373, 4.902], [6.798, 11.323, 2.398], [8.88, 9.195, 2.423], [4.601, 0.239, 3.205], [8.451, 4.579, 4.198], [8.202, 8.86, 10.322], [0.414, 11.174, 7.49], [6.165, 9.302, 4.419], [0.919, 10.025, 9.453], [12.041, 1.456, 11.909], [0.034, 6.709, 2.1], [1.438, 1.489, 4.881], [8.338, 0.351, 1.502], [5.788, 0.52, 10.994], [10.978, 2.429, 5.896], [4.192, 9.128, 2.665], [1.055, 9.584, 5.844], [7.751, 9.594, 0.62], [11.041, 0.764, 6.819], [9.454, 1.984, 3.702], [11.869, 8.238, 10.318], [1.654, 3.35, 1.046], [11.986, 4.888, 0.717], [5.604, 10.576, 1.025], [2.812, 9.541, 0.452]], "O": [[11.722, 0.795, 3.64], [11.241, 10.562, 11.004], [1.409, 8.29, 3.175], [11.372, 2.558, 1.758], [10.159, 11.401, 5.042], [1.472, 1.084, 1.847], [11.329, 12.008, 1.193], [11.887, 10.277, 3.467], [2.157, 10.74, 2.315], [3.762, 0.263, 0.735], [0.172, 9.525, 1.068], [1.408, 11.496, 12.015]], "Si": [[2.523, 4.276, 5.693], [4.318, 1.631, 12.031], [6.123, 5.525, 5.988], [10.95, 3.885, 5.614], [4.207, 9.165, 6.353], [0.921, 9.668, 2.521], [3.58, 11.491, 8.766], [5.924, 5.003, 3.732], [7.359, 2.72, 7.925], [6.008, 8.83, 7.784], [12.027, 6.381, 0.66], [1.055, 11.052, 6.155], [9.725, 10.284, 7.915], [5.002, 2.526, 7.978], [9.927, 5.205, 7.194], [11.338, 1.254, 8.824], [3.724, 5.781, 3.154], [2.169, 2.035, 6.043], [0.897, 2.641, 7.882], [10.398, 6.874, 3.94], [6.708, 6.908, 2.624], [7.319, 5.838, 9.654], [4.566, 1.635, 3.716], [8.862, 7.518, 10.366], [8.833, 0.657, 10.744], [6.383, 2.597, 0.581], [9.236, 2.325, 9.22], [7.028, 4.642, 11.684], [3.646, 5.523, 0.84], [11.099, 8.499, 7.274], [1.624, 4.958, 3.669], [9.799, 12.094, 6.51], [5.795, 6.36, 0.542], [5.28, 8.208, 11.376], [6.362, 2.869, 2.943], [8.929, 7.723, 2.363], [12.044, 10.898, 0.218], [0.794, 7.37, 6.427], [8.479, 1.592, 0.714], [11.675, 11.525, 4.472], [11.986, 1.112, 2.078], [7.714, 4.918, 7.561], [7.176, 10.202, 5.059], [10.429, 3.934, 10.403], [2.342, 9.625, 9.397], [3.319, 11.346, 6.439], [3.023, 8.682, 11.403], [1.994, 3.104, 10.068], [9.875, 3.272, 1.725], [3.583, 6.181, 8.598], [1.966, 6.673, 11.785], [10.443, 11.417, 9.827], [1.774, 5.417, 9.829], [9.788, 7.011, 0.319], [10.941, 7.585, 9.365], [11.577, 5.414, 8.988], [12.058, 2.338, 10.749], [2.285, 11.952, 1.201], [9.867, 4.59, 3.713], [4.316, 4.616, 7.097], [4.43, 1.231, 6.02], [9.29, 4.789, 0.095], [9.569, 7.239, 6.1], [2.895, 3.441, 0.242], [3.717, 1.543, 9.715], [8.044, 1.596, 3.962], [0.557, 4.923, 6.787], [5.517, 7.206, 9.352], [7.953, 11.486, 3.308], [4.709, 7.899, 3.321], [5.863, 11.012, 8.545], [8.097, 8.932, 6.798], [6.831, 11.67, 10.527], [7.949, 1.325, 6.234], [0.685, 7.078, 4.104], [2.644, 8.046, 7.623], [6.488, 10.018, 12.104], [6.305, 11.87, 6.42]]}}, "structure_relaxed_by_dft": {"cubic_cell_side_angstrom": 12.123, "positions_angstrom": {"H": [[9.092, 11.092, 2.607], [5.871, 6.997, 6.031], [3.299, 2.426, 3.272], [4.27, 8.469, 5.08], [6.683, 11.47, 2.401], [8.993, 9.283, 2.387], [4.511, 0.336, 3.201], [8.452, 4.638, 4.142], [8.279, 8.849, 10.287], [0.38, 10.895, 7.41], [6.058, 9.342, 4.409], [0.868, 10.043, 9.495], [0.268, 1.672, 11.988], [12.048, 6.132, 2.072], [1.555, 1.437, 4.558], [8.268, 0.407, 1.504], [5.694, 0.583, 10.896], [10.97, 2.501, 5.907], [4.243, 9.19, 2.793], [1.223, 9.553, 5.664], [7.733, 9.693, 0.629], [11.034, 0.785, 6.615], [9.444, 2.04, 3.747], [12.062, 8.07, 10.285], [1.663, 3.582, 0.643], [11.965, 4.835, 0.146], [5.534, 10.607, 1.076], [2.909, 9.575, 0.517]], "O": [[11.645, 0.718, 3.602], [11.131, 10.413, 11.057], [1.448, 8.243, 3.065], [11.353, 2.552, 1.762], [10.104, 11.294, 5.016], [1.43, 1.112, 1.83], [11.303, 12.009, 1.13], [11.887, 10.207, 3.432], [2.14, 10.774, 2.273], [3.697, 0.402, 0.689], [0.189, 9.497, 1.033], [1.37, 11.498, 11.976]], "Si": [[2.352, 4.27, 5.93], [4.272, 1.775, 12.006], [6.076, 5.513, 6.033], [10.963, 3.955, 5.628], [4.171, 9.155, 6.51], [0.942, 9.649, 2.476], [3.533, 11.541, 8.814], [6.015, 5.077, 3.766], [7.312, 2.639, 7.98], [6.08, 8.841, 7.779], [12.021, 6.263, 0.586], [1.051, 10.99, 6.093], [9.69, 10.267, 7.872], [4.962, 2.496, 8.005], [9.753, 5.217, 7.122], [11.325, 0.989, 8.99], [3.791, 5.89, 3.517], [2.019, 1.989, 5.843], [0.986, 1.694, 7.776], [10.48, 6.902, 3.914], [6.795, 6.998, 2.658], [7.404, 5.829, 9.705], [4.526, 1.725, 3.744], [8.968, 7.52, 10.357], [8.769, 0.619, 10.775], [6.363, 2.65, 0.58], [9.234, 2.223, 9.209], [7.014, 4.724, 11.751], [3.706, 5.748, 1.219], [11.1, 8.506, 7.278], [1.7, 4.937, 3.769], [9.797, 12.088, 6.466], [5.819, 6.467, 0.614], [5.298, 8.254, 11.37], [6.356, 2.924, 2.952], [9.014, 7.805, 2.369], [12.014, 10.863, 0.191], [0.843, 7.504, 6.405], [8.451, 1.63, 0.706], [11.618, 11.449, 4.437], [11.944, 1.095, 2.06], [7.604, 4.852, 7.617], [7.115, 10.235, 5.03], [10.39, 3.861, 10.391], [2.301, 9.664, 9.459], [3.28, 11.37, 6.502], [3.03, 8.716, 11.448], [1.767, 3.011, 9.505], [9.878, 3.298, 1.724], [3.767, 6.125, 8.748], [2.039, 6.697, 11.961], [10.3, 11.252, 9.898], [2.612, 5.002, 10.402], [9.838, 7.053, 0.327], [11.055, 7.501, 9.347], [11.342, 5.294, 8.827], [12.084, 2.32, 10.729], [2.247, 11.998, 1.157], [9.888, 4.622, 3.707], [4.285, 4.574, 7.136], [4.406, 1.229, 6.041], [9.304, 4.82, 0.096], [9.586, 7.269, 6.047], [3.094, 3.752, 0.258], [3.613, 1.609, 9.732], [8.029, 1.645, 3.975], [0.474, 5.172, 6.839], [5.664, 7.251, 9.364], [7.868, 11.548, 3.291], [4.806, 7.985, 3.462], [5.834, 11.012, 8.535], [8.102, 8.944, 6.688], [6.743, 11.71, 10.527], [7.944, 1.327, 6.232], [0.769, 7.095, 4.11], [2.642, 7.967, 7.803], [6.437, 10.087, 0.02], [6.279, 11.886, 6.417]]}}, "run_times": ["melt and quenches on learned NEPs in LAMMPS, and an anneal on PET-MAD-S 1.6, 6 runs (118 to 123 atoms): 5,078 to 6,959 s each on 4 vCPUs (AMD EPYC).", "r²SCAN+rVV10 relaxation in VASP, 6 runs (118 to 123 atoms): 572 to 1,520 s each on 16 vCPUs (AMD EPYC, Intel Xeon).", "r²SCAN response to a field in VASP, with no result, 3 runs: 88 to 6,579 s each on 16 vCPUs (AMD EPYC, Intel Xeon).", "r²SCAN+rVV10 elastic constants in VASP, 6 runs (118 to 123 atoms): 813 to 3,540 s each on 16 vCPUs (AMD EPYC, Intel Xeon).", "HSE06 levels in VASP, 4 runs (118 to 123 atoms): 110 to 775 s each on 16 vCPUs (AMD EPYC, Intel Xeon).", "r²SCAN optical spectrum in VASP, 4 runs (118 to 123 atoms): 526 to 637 s each on 16 vCPUs (AMD EPYC, Intel Xeon).", "r²SCAN response to a field in VASP (123 atoms): 2,964 s on 16 vCPUs (AMD EPYC).", "r²SCAN+rVV10 force constants in VASP (123 atoms): 1,556 s on 16 vCPUs (AMD EPYC)."]}